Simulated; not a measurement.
{"formula": "Cs3Cr2Se4", "space_group": "C2/c", "property": "relaxed structure and formation energy", "method": {"name": "r²SCAN+rVV10", "program": "dft"}, "notes": ["A learned potential took the relaxation's first steps, and DFT finished it. No distortion of lower symmetry was looked for, except any that an order of spins or orbitals brings, so the crystal may be unstable against one.", "The hull is built from a list of measured and predicted phases of these elements, in the same method. Most of those were relaxed by a learned potential and then loosely by DFT, which in a few left the potential's cell as it was.", "In our tests the cohesive energies of 22 transition metals missed by 0.4 eV per atom on average, and a compound carries its elements' errors in proportion.", "A label such as Cs1 counts that element's sites, in the structure's order.", "The formation energy is relative to bcc Cs, antiferromagnetic bcc Cr and trigonal Se.", "Our list of phases has no other structure of this formula, so none was compared.", "r²SCAN+rVV10 can give a metal moments that are too large, or that the real one lacks, and can choose the wrong order."], "caution": "Some of these results are doubtful; see the notes after them.", "values": {"formation_energy_eV_per_atom": -1.085, "energy_above_hull_meV_per_atom": 31, "cohesive_energy_eV_per_atom": 3.38, "band_gap_eV": 0.0, "states_at_fermi_level_per_eV_per_atom": 0.23, "unenhanced_sommerfeld_coefficient_mJ_per_K2_per_mol_of_atoms": 0.53, "density_g_per_cm3": 4.5, "volume_Å3_per_atom": 33.56, "magnetic_order": "ferromagnetic", "kind_of_order_is_decided_in_this_method": false, "net_moment_μB_per_formula_unit": 7.0, "dimensions_of_bonding": 3, "is_polar": false, "nearest_neighbours_Å": {"Cr–Se": 2.45, "Cs–Se": 3.53}, "neighbours": {"Cs1": "8 Se at 3.69 to 4.15 Å and 2 Cr at 3.88 Å", "Cs2": "7 Se at 3.53 to 4.12 Å, 2 Cr at 3.92 and 3.94 Å and 2 Cs at 4.09 Å", "Cr": "4 Se (2 at 2.45, 1 at 2.46 and 1 at 2.48 Å) [CrSe₄ tetrahedron, angles 95 to 122°]", "Se1": "2 Cr at 2.45 and 2.48 Å (85° apart) and 6 Cs at 3.63 to 4.12 Å", "Se2": "2 Cr at 2.45 and 2.46 Å (143° apart) and 5 Cs at 3.53 to 4.15 Å"}, "shortest_distances_of_other_pairs_Å": {"Cr–Cr": 3.34}, "lowest_mixture_of_other_formulas": [{"formula": "Cs2CrSe2", "space_group": "Immm", "share_of_atoms": 0.556, "formation_energy_eV_per_atom": -1.137, "structure_is_from": "our own calculations"}, {"formula": "CsCrSe2", "space_group": "R3m", "share_of_atoms": 0.444, "formation_energy_eV_per_atom": -1.092, "structure_is_by_analogy": true}], "energy_above_that_mixture_meV_per_atom": 31}, "structure": {"cell": {"a": 13.455, "b": 7.326, "c": 12.264, "beta": 91.75}, "sites": [["Cs", "4e", 0, 0.0734, 0.25], ["Cs", "8f", 0.1166, 0.3419, 0.5537], ["Cr", "8f", 0.2451, 0.2959, 0.8667], ["Se", "8f", 0.1287, 0.1437, 0.9865], ["Se", "8f", 0.2076, 0.408, 0.2821]], "relaxed_in": "r²SCAN+rVV10", "before_relaxation": {"source": "a calculated one from the Alexandria database", "space_group": "C2/c", "cell": {"a": 14.027, "b": 7.431, "c": 12.279, "beta": 92.9}, "sites": [["Cs", "4e", 0, 0.087, 0.25], ["Cs", "8f", 0.1193, 0.3344, 0.5517], ["Cr", "8f", 0.2469, 0.2935, 0.8668], ["Se", "8f", 0.1281, 0.161, 0.9851], ["Se", "8f", 0.2098, 0.4134, 0.2805]]}}, "notes_on_the_results": {"notes": ["The states at the Fermi level are averaged over about 0.1 eV. Its bands overlap so little that this average may be what gives it most of them, so they and the Sommerfeld coefficient are only rough.", "Through its 4 Se, Cr shares an edge with 1 Cr, and corners with 2 Cr (Cr–Se–Cr 143°). That count leaves out Cs.", "The magnetic order is undecided, since the lowest states are too close to rank with confidence.", "It has no gap, as the valence and conduction bands overlap, by at least 0.12 eV."], "on_the_method": {"known_error": "On compounds with a large volume per atom in our tests, it missed measured formation enthalpies by 0.06 eV per atom and volumes by 1.7% on average. Its competing phases and elements may have used any of our builds. Put on one zero, their energies agreed within 0.13 meV per atom in nine of ten, but about one magnetic run in fifty ended in another state."}}, "run_times": {"relaxation_and_ground_state": ["The learned potential PET-OMat, first guess at the structure, which DFT may not use (18 atoms): 6 s on 4 vCPUs (AMD EPYC).", "r²SCAN+rVV10 single point, 16 runs (spin-polarised): from 9 s (18 atoms, 18 k-points) to 63 s (36 atoms, 32 k-points, light settings) on 16 vCPUs, summing to 10 min.", "r²SCAN+rVV10 relaxation (18 atoms, 60 k-points, spin-polarised, 5 steps): 37 s on 16 vCPUs (Intel Xeon).", "r²SCAN+rVV10 single point with band energies, 4 runs (18 atoms, 160 k-points, spin-polarised): from 44 s (bands at 5 k-points) to 2.5 min (bands at 125 k-points) on 16 vCPUs (Intel Xeon), summing to 5.8 min.", "Together these used 4.5 vCPU-hours."]}}